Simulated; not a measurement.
{"kind": "a ferroelectric domain wall's energy and its barrier to moving", "material": "MgS", "phase": "wurtzite (P6₃mc), whose non-polar parent has flat hexagonal layers. That phase is assumed, and needn't be the stable one, nor switch in practice", "condition": "on its own relaxed lattice", "wall": "180° wall on (21-30), an IDB* with a kink every 2½ cells, whose step moves those kinks", "method": "Plane-wave PAW DFT at 0 K, with no applied field and no zero-point energy, in our DFT code, whose builds are named with the runs below. The main method is r²SCAN+rVV10, on whose forces the structures were relaxed. The periodic cell has 108 sites and two walls, and is 36 Å long. Its first two vectors are the single domain's, and its third was free. The two domains were joined at a plane and relaxed, from 3 starts. The learned potential PET-MAD then relaxed 15 shaken or shifted copies of one wall, and DFT tried 1 of the other forms that it found. The step is a climbing elastic band of 7 images, on which one wall moves by 1.32 Å to its next like place, everywhere at once. PET-MAD relaxed 4 starting paths, and DFT 1 of them, with steps that the potential proposed. All that was done again in r²SCAN and PBEsol, each from its own relaxed crystal. The values in LDA and HSE06 are single points on the main method's structures, stretched to each one's own lattice, which tend to agree better than separate relaxations would. Our DFT code's energies are on a 3×2×1 k-mesh through Γ, where the relaxations had it shifted, at a cutoff of 330 eV (300 in HSE06). Its search for lower electronic states was on for each of those points, which were closed shells, without spin. A real wall moves far more easily, by small nuclei and with the help of heat.", "numerical_checks": "In a few early wurtzites and PbTiO₃, VASP's wall energies and barriers on the same structures lay within 3% of these. In 19 walls a search three times as wide changed no energy by over 0.1%, and lowered no barrier by over 3.4 mJ/m² (7%). In short cells of 17 wurtzites and PbTiO₃ the RPA's wall energies lay 3 to 14% over r²SCAN's, and its barriers within 9%. In AgI, CuI and CuBr its energies were 25 to 290% higher, and its barriers up to 41%. In nine fluorites its energies lay within 3%, but for the Pbca wall's, which were about 10 mJ/m² (35 to 71%) lower, and its barriers were up to 54% higher. In longer cells GaN's values moved by under 1%, and the energy and barrier of PbTiO₃'s 90° wall by 1.5 and 11%.", "series": ["Domain walls in MgS, on its own relaxed lattice, changing the wall", "The 180° wall on (21-30), an IDB* with a kink every 2½ cells, whose step moves those kinks, in bulk MgS that is strained across its polar axis, changing the biaxial strain", "The 180° wall on (21-30), an IDB* with a kink every 2½ cells, whose step moves those kinks, in crystals of the wurtzite family on their own lattices, changing the crystal"], "lab_check": "No measured barrier or binding energy was found, nor any directly measured wall energy, so those are unchecked. The main method met five of six marks on walls' structure and gap, which were set beforehand. At GaN's (10-10) wall one domain's Ga layers lie 7.5 pm along c from the other's N layers, against a measured 8 ± 1 (7% less), and the wall expands by 4.7 pm, against 0 ± 4, which is the miss (1.7% of the planes' spacing; Labat et al., doi:10.1021/acsnano.5b03857). That plane is lower than (11-20), as is seen. The gap there is unchanged within 0.4%, where luminescence suggests a fall of 0.55% (arXiv:1607.04036). That met its mark only barely, so small changes of a gap shouldn't be trusted. In GaN with 31% Sc, the steps between facing columns are 2% larger for the metals, and 15% smaller for N, than those imaged in a film that its authors modelled at that share (arXiv:2312.08645).", "wall_energy_mJ_per_m2": {"r²SCAN+rVV10": 103.9, "r²SCAN": 94.8, "PBEsol": 92.2, "LDA": 102.8, "HSE06": 87.6}, "barrier_to_one_step_mJ_per_m2": {"r²SCAN+rVV10": 68.4, "r²SCAN": 68.3, "PBEsol": 61.9, "LDA": 65.6, "HSE06": 66.7}, "agreement": "The methods agree on the sign of the wall's energy, and span 16% of the largest value. The methods agree on the sign of the barrier, and span 10% of the largest value.", "frame": "The wall lies in the xy plane, with the domain A above it and B below, and a step moves it upwards, so that B grows. From the non-polar parent, A's cations are shifted against its anions towards +x, and B's towards −x, and at a 90° wall both towards +z as well. A row is a line of atoms along x.", "in_r²SCAN+rVV10": {"single_domain": {"lattice_Å": {"a": 4.018, "c": 6.437}, "change_of_polarisation_as_the_wall_passes_by_Berry_phases_µC_per_cm2": 109.3}, "expansion_across_the_wall_pm": 8, "offset_of_A's_cation_lattice_from_B's_along_x_and_y_pm": [103, -1], "rows_across_the_wall": {"columns": "element, height above the wall (Å), shift along x (Å) from the middle of its three anions in the basal plane and the two along c", "rows": ["Mg -8.3 -0.767", "Mg -7.5 -0.767", "Mg -7.0 -0.767", "Mg -6.1 -0.766", "Mg -5.7 -0.770", "Mg -4.8 -0.768", "Mg -4.4 -0.770", "Mg -3.5 -0.764", "Mg -3.1 -0.766", "Mg -2.2 -0.760", "Mg -1.8 -0.663", "Mg -0.9 -0.655", "Mg -0.4 -0.658", "Mg 0.4 0.658", "Mg 0.9 0.655", "Mg 1.8 0.663", "Mg 2.2 0.760", "Mg 3.1 0.766", "Mg 3.5 0.764", "Mg 4.4 0.770", "Mg 4.8 0.768", "Mg 5.7 0.770", "Mg 6.1 0.766", "Mg 7.0 0.767", "Mg 7.5 0.767", "Mg 8.3 0.767", "Mg 8.8 0.767"]}, "bonds_and_charges": {"about": "An ion's neighbours are the counter-ions within 1.27 times the mean of its three shortest bonds.", "in_a_domain": {"Mg": {"ions_by_number_of_neighbours": {"4": 2}, "shortest_mean_longest_bond_Å": [2.443, 2.445, 2.451], "least_and_most_Bader_charge": [1.68, 1.68]}, "S": {"least_and_most_Bader_charge": [-1.68, -1.68]}}, "within_2.9_Å_of_the_wall": {"Mg": {"ions_by_number_of_neighbours": {"4": 8}, "shortest_mean_longest_bond_Å": [2.42, 2.443, 2.474], "least_and_most_Bader_charge": [1.68, 1.68]}, "S": {"least_and_most_Bader_charge": [-1.68, -1.68]}}, "the_same_at_the_top_of_the_step": {"Mg": {"ions_by_number_of_neighbours": {"3": 1, "4": 8}, "shortest_mean_longest_bond_Å": [2.398, 2.439, 2.51], "least_and_most_Bader_charge": [1.68, 1.68]}, "S": {"least_and_most_Bader_charge": [-1.68, -1.68]}}}, "step": {"wall's_area_in_the_cell_Å2": 68.4, "images'_energies_meV": [0, 141, 292, 237, 154, 237, 292, 141, 0], "share_of_the_step's_dipole_by_formal_charges": [0.0, 0.12, 0.29, 0.39, 0.5, 0.61, 0.71, 0.88, 1.0], "furthest_move": "Mg, by 1.02 Å", "order": "The cell's 2 moving rows go one after another.", "field_that_would_tilt_every_image_below_the_start_to_first_order_MV_per_cm": 19.0}}, "in_r²SCAN": {"lattice_Å": {"a": 4.028, "c": 6.456}, "change_of_polarisation_as_the_wall_passes_by_Berry_phases_µC_per_cm2": 108.9}, "in_PBEsol": {"lattice_Å": {"a": 4.026, "c": 6.422}, "change_of_polarisation_as_the_wall_passes_by_Berry_phases_µC_per_cm2": 108.2}, "band_edges": {"about": "On the k-mesh, with the potentials lined up in the middles of the domains.", "r²SCAN+rVV10": {"gap_of_a_single_domain_eV": 4.119, "gap_of_the_cell_with_walls_eV": 4.06, "shifts_of_its_valence_and_conduction_edges_eV": [0.07, 0.01]}, "HSE06": {"gap_of_a_single_domain_eV": 4.524, "gap_of_the_cell_with_walls_eV": 4.47, "shifts_of_its_valence_and_conduction_edges_eV": [0.07, 0.01]}}, "structure_in_r²SCAN+rVV10": {"about": "The atoms within 5.5 Å of the plane where the domains were joined, in Å.", "cell": [[6.437, 0.0, 0.0], [0.0, 10.631, 0.0], [0.0, 3.786, 35.677]], "atoms": ["Mg -0.522 6.843 -4.863", "S 3.463 6.832 -4.864", "Mg 2.693 9.108 -4.427", "S 0.243 9.119 -4.412", "Mg -0.519 3.050 -3.543", "S 3.470 3.041 -3.559", "Mg 2.698 5.310 -3.109", "S 0.250 5.325 -3.110", "Mg -0.520 9.883 -2.212", "S 3.470 9.863 -2.235", "Mg 2.698 1.503 -1.841", "S 0.225 1.526 -1.802", "Mg -0.517 6.114 -0.938", "S 3.447 6.075 -0.925", "Mg 2.700 8.338 -0.500", "S 0.228 8.368 -0.465", "Mg 0.506 2.293 0.504", "S 2.978 2.262 0.469", "Mg 3.722 4.517 0.940", "S -0.241 4.556 0.927", "Mg 0.508 9.128 1.845", "S 2.981 9.104 1.806", "Mg 3.726 0.747 2.216", "S -0.264 0.767 2.239", "Mg 0.508 5.321 3.110", "S 2.956 5.307 3.112", "Mg 3.725 7.580 3.547", "S -0.264 7.590 3.563", "Mg 0.513 1.522 4.430", "S 2.963 1.512 4.416", "Mg 3.729 3.788 4.865", "S -0.257 3.799 4.865"]}, "run_times": ["r²SCAN+rVV10 relaxation of the unit cell in our DFT code, with starts or steps proposed by the learned potential PET-MAD, and its Berry phases (4 atoms): 68 s on 8 vCPUs (Intel Xeon).", "r²SCAN+rVV10 relaxations and elastic bands of a clean wall in our DFT code, with starts or steps proposed by the learned potential PET-MAD (108 atoms): 925 s on 16 vCPUs (Intel Xeon).", "r²SCAN+rVV10 single points in our DFT code, with a search for lower electronic states (108 atoms): 81 s on 16 vCPUs (Intel Xeon).", "LDA relaxation of the unit cell in our DFT code, with starts or steps proposed by the learned potential PET-MAD, and its Berry phases (4 atoms): 21 s on 8 vCPUs (AMD EPYC).", "LDA single points in our DFT code, with a search for lower electronic states (108 atoms): 70 s on 16 vCPUs (Intel Xeon).", "HSE06 relaxation of the unit cell in our DFT code, with starts or steps proposed by the learned potential PET-MAD (4 atoms): 16 s on 8 vCPUs (AMD EPYC).", "HSE06 single points in our DFT code, with a search for lower electronic states (108 atoms): 638 s on 16 vCPUs (AMD EPYC).", "r²SCAN relaxation of the unit cell in our DFT code, with starts or steps proposed by the learned potential PET-MAD, and its Berry phases (4 atoms): 74 s on 8 vCPUs (Intel Xeon).", "r²SCAN relaxations and elastic bands of a clean wall in our DFT code, with starts or steps proposed by the learned potential PET-MAD (108 atoms): 562 s on 16 vCPUs (AMD EPYC).", "r²SCAN single points in our DFT code, with a search for lower electronic states (108 atoms): 149 s on 16 vCPUs (Intel Xeon).", "PBEsol relaxation of the unit cell in our DFT code, with starts or steps proposed by the learned potential PET-MAD, and its Berry phases (4 atoms): 31 s on 8 vCPUs (AMD EPYC).", "PBEsol relaxations and elastic bands of a clean wall in our DFT code, with starts or steps proposed by the learned potential PET-MAD (108 atoms): 515 s on 16 vCPUs (AMD EPYC).", "PBEsol single points in our DFT code, with a search for lower electronic states (108 atoms): 35 s on 16 vCPUs (AMD EPYC)."]}